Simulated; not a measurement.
{"formula": "Li2PbSnCl6", "space_group": "R3", "property": "band gap", "method": {"name": "HSE06, without phonons or spin–orbit coupling, but for the values that name the coupling", "program": "dft", "known_error": "In our tests on 56 compounds of Tl, Pb or Bi, HSE06 without spin–orbit coupling missed the measured gap by 0.5 eV on average, and was usually too wide."}, "notes": ["HSE06's band edges were sought on its k-mesh, at points where the ground state's bands lie at or near their edges, and where its own levels pointed to a narrower gap. So a place that symmetry doesn't fix is usually taken from those bands, and is only rough.", "The change that spin–orbit coupling makes to the gap is from HSE06 made self-consistent with it.", "If this is a halide perovskite, its gap with the coupling is far too narrow: in our tests by 0.5 eV with germanium, and in static cubic cells by 1.1 to 2.1 with tin and 1.5 with lead.", "Coordinates of k are in the reciprocal axes of the conventional cell."], "values": {"band_gap_eV": 4.41, "gap_type": "indirect", "valence_top_at": "near k = (0.06, 0.16, 1.44)", "conduction_bottom_at": "zone-boundary point k = (0, 0.5, 1)", "least_direct_gap_eV": 4.53, "least_direct_gap_at": "zone-boundary point k = (0, 0.5, 1)", "band_gap_with_spin_orbit_eV": 3.85, "least_direct_gap_with_spin_orbit_eV": 3.98}, "structure": {"cell": {"a": 6.884, "c": 17.354}, "sites": [["Li", "3a", 0, 0, 0], ["Li", "3a", 0, 0, 0.4933], ["Pb", "3a", 0, 0, 0.2042], ["Sn", "3a", 0, 0, 0.699], ["Cl", "9b", 0.0088, 0.4168, 0.7581], ["Cl", "9b", 0.0132, 0.5929, 0.2601]], "relaxed_in": "r²SCAN+rVV10", "starting_structure": "a calculated one from the Alexandria database"}, "ground_state": {"method": "r²SCAN+rVV10", "program": "dft", "energy_above_hull_meV_per_atom": 31, "band_gap_eV": 3.82, "band_gap_with_spin_orbit_eV": 3.24, "magnetic_order": "none"}, "run_times": {"this_property": ["HSE06 single point with band energies, 2 runs (10 atoms): 8 s (16 k-points, bands at 3 k-points) and 10 s (3×3×3 k-mesh, bands at 4 k-points) on 16 vCPUs (AMD EPYC).", "HSE06+SOC single point with band energies (10 atoms, 16 k-points, bands at 3 k-points): 52 s on 16 vCPUs (AMD EPYC).", "Together these used 19 vCPU-minutes."]}}